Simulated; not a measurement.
{"formula": "CsSbO(OH)4", "space_group": "P-1", "property": "electric field gradients and quadrupole couplings", "method": {"name": "r²SCAN", "program": "dft", "known_error": "In our tests on 74 crystals, 83 quadrupole couplings of various elements lay typically 10% from the measured ones, and within 25% four times in five, though small ones can be far off."}, "notes": ["The gradients are for atoms at rest. Vzz is the tensor's principal value of largest size. A coupling is the size of eQVzz/h, for the isotope's tabulated quadrupole moment Q (Stone, IAEA, INDC(NDS)-0833, 2021). A site's number counts its element's sites in the structure's order.", "Spin–orbit coupling is left out, which can move the gradients at and beside Sb. In our tests it moved some heavy elements' by next to nothing, and Bi's in Bi₂Se₃ by over half.", "Our tests had no ²H. Where water or a CH₃, NH₃ or NH₄ group turns, a measured coupling is an average, and can be far smaller.", "The remaining notes are on the crystal's structure and ground state.", "The gap in r²SCAN is typically 20 to 30% too narrow, by our tests."], "caution": "Some of these results are doubtful; see the notes after them.", "structure": {"cell": {"a": 6.514, "b": 6.559, "c": 7.506, "alpha": 90.54, "beta": 109.49, "gamma": 112.58}, "sites": [["Cs", "2i", 0.1684, 0.0159, 0.2868], ["Sb", "2i", 0.4603, 0.6332, 0.1423], ["O", "2i", 0.2212, 0.5579, 0.2667], ["O", "2i", 0.2477, 0.7308, 0.9358], ["O", "2i", 0.3158, 0.3251, 0.9959], ["O", "2i", 0.3321, 0.4541, 0.6331], ["O", "2i", 0.3679, 0.0573, 0.7222], ["H", "2i", 0.0833, 0.6171, 0.8752], ["H", "2i", 0.2792, 0.5216, 0.3956], ["H", "2i", 0.2733, 0.5435, 0.6886], ["H", "2i", 0.3399, 0.9484, 0.8103]], "relaxed_in": "r²SCAN", "starting_structure": "a calculated one from the Materials Project"}, "values": {"sites": {"Cs": {"Vzz_1e21_V_per_m2": 1.28, "asymmetry": 0.75, "isotope": "133Cs", "quadrupole_coupling_size_MHz": 0.106, "highest_NQR_line_MHz": 0.021}, "Sb": {"Vzz_1e21_V_per_m2": 5.17, "asymmetry": 0.87, "Vzz_axis": "towards a neighbouring O", "isotope": "121Sb", "quadrupole_coupling_size_MHz": 67.9, "highest_NQR_line_MHz": 18.3}, "O1": {"Vzz_1e21_V_per_m2": -10.9, "asymmetry": 0.97, "isotope": "17O", "quadrupole_coupling_size_MHz": 6.76, "highest_NQR_line_MHz": 1.8}, "O2": {"Vzz_1e21_V_per_m2": -10.9, "asymmetry": 0.96, "isotope": "17O", "quadrupole_coupling_size_MHz": 6.72, "highest_NQR_line_MHz": 1.79}, "O3": {"Vzz_1e21_V_per_m2": -8.96, "asymmetry": 0.95, "isotope": "17O", "quadrupole_coupling_size_MHz": 5.54, "highest_NQR_line_MHz": 1.48}, "O4": {"Vzz_1e21_V_per_m2": -12.4, "asymmetry": 0.93, "isotope": "17O", "quadrupole_coupling_size_MHz": 7.65, "highest_NQR_line_MHz": 2.05}, "O5": {"Vzz_1e21_V_per_m2": -11.3, "asymmetry": 0.94, "isotope": "17O", "quadrupole_coupling_size_MHz": 6.97, "highest_NQR_line_MHz": 1.86}, "H1": {"Vzz_1e21_V_per_m2": 3.39, "asymmetry": 0.08, "isotope": "2H", "quadrupole_coupling_size_MHz": 0.234, "highest_NQR_line_MHz": 0.18}, "H2": {"Vzz_1e21_V_per_m2": 3.39, "asymmetry": 0.07, "isotope": "2H", "quadrupole_coupling_size_MHz": 0.234, "highest_NQR_line_MHz": 0.18}, "H3": {"Vzz_1e21_V_per_m2": 4.15, "asymmetry": 0.09, "isotope": "2H", "quadrupole_coupling_size_MHz": 0.287, "highest_NQR_line_MHz": 0.222}, "H4": {"Vzz_1e21_V_per_m2": 3.28, "asymmetry": 0.08, "isotope": "2H", "quadrupole_coupling_size_MHz": 0.227, "highest_NQR_line_MHz": 0.175}}}, "ground_state": {"method": "r²SCAN", "program": "dft", "energy_above_hull_meV_per_atom": 0, "magnetic_order": "none"}, "notes_on_the_results": {"notes": ["By Löwdin's projections, Sb's p orbital along the axis of Vzz holds 0.58 electrons, and the two across it 0.58 each on average. These counts move charge from anions to cations, so they compare only between sites with like neighbours, and to about 0.03 electron. In our tests an imbalance of under 0.2 electron followed the gradient poorly.", "Where the asymmetry is near 1, Vzz's sign and axis say little."]}, "run_times": {"this_property": ["r²SCAN single point with electric field gradients (22 atoms, 168 k-points): 14 s on 16 vCPUs (AMD EPYC).", "r²SCAN single point (22 atoms, 168 k-points): 19 s on 16 vCPUs (AMD EPYC).", "Together these used 8.8 vCPU-minutes."]}}